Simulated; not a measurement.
{"formula": "CaRh2GaGe", "space_group": "I4mm", "property": "plasma frequency and Fermi velocity", "method": {"name": "r²SCAN", "program": "The DFT code and BoltzTraP2 26.3.1", "known_error": "In our tests on 28 metals, its plasma frequencies missed the measured ones by 13% in the median and were mostly too high, most of all in the magnets Fe and FeSn, at 1.7 and 2.6 times the measured."}, "notes": ["BoltzTraP2 interpolated the bands from 210 irreducible k-points. The sums over the Fermi surface are at 300 K, without spin–orbit coupling. The plasma frequency is Drude's, unscreened. All electrons are taken to have one mean free path λ, which isn't calculated. Correlations that make electrons heavier are left out."], "structure": {"cell": {"a": 4.192, "c": 10.239}, "sites": [["Ca", "2a", 0, 0, 0], ["Rh", "4b", 0, 0.5, 0.2467], ["Ga", "2a", 0, 0, 0.3718], ["Ge", "2a", 0, 0, 0.6286]], "relaxed_in": "r²SCAN", "starting_structure": "a calculated one from the Open Quantum Materials Database"}, "values": {"plasma_frequency_eV": 4.49, "rms_fermi_velocity_1e5_m_per_s": 6.03, "resistivity_times_mean_free_path_1e-16_ohm_m2": 15.1, "lowest_plasma_frequency_eV": 4.03, "highest_plasma_frequency_eV": 5.29, "resistivity_times_mean_free_path_along_best_axis_1e-16_ohm_m2": 11.8, "resistivity_times_mean_free_path_along_worst_axis_1e-16_ohm_m2": 17.5}, "ground_state": {"method": "r²SCAN", "program": "dft", "energy_above_hull_meV_per_atom": 0, "magnetic_order": "none"}, "notes_on_the_results": {"notes": ["The plasma frequency is 4.03 eV in the ab plane and 5.29 along c, with a root mean square of 4.49. On their own k-mesh, these sums have 0.38 states per eV and atom at the Fermi level.", "The resistivity times λ is 17.5 × 10⁻¹⁶ Ω m² in the ab plane and 11.8 along c, with a harmonic mean of 15.1."]}, "run_times": {"this_property": ["r²SCAN single point with band energies, 3 runs (5 atoms, 512 k-points): from 13 s (bands at 89 k-points) to 26 s (bands at 320 k-points) on 4 vCPUs (AMD EPYC), summing to 56 s.", "BoltzTraP2, band interpolation and Boltzmann transport, 2 runs (5 atoms, 4 bands): 7 s (210 irreducible k-points) and 8 s (89 irreducible k-points) on 4 vCPUs (AMD EPYC).", "Together these used 4.7 vCPU-minutes."]}}